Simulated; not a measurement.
{"formula": "Pt14CuGa", "space_group": "Amm2", "property": "Bader charges", "method": {"name": "r²SCAN, with Bader's analysis of the density", "program": "our DFT code", "known_error": "In our tests on over 100 crystals, our DFT code's and VASP's mean charges of an element differed by 0.01 e in the median, and by about 0.3 e at most, in perchlorates, where our DFT code's match a calculation with all the electrons."}, "notes": ["Sites are numbered by element in the order of the structure's list, and are given only where an element's atoms differ by 0.05 e or more.", "A Bader charge is not an oxidation state: in a salt it's usually smaller, and in an alloy it also counts how the atoms share the space.", "Our own script averages the atoms' charges, and gives any maximum of the density on a bond between two like atoms of a non-metal or metalloid to those atoms.", "Electrons between the atoms, as in an electride, count as an atom's unless the density has a maximum there.", "The values leave out spin–orbit coupling."], "caution": "The crystal's structure or ground state is in some doubt; see the notes after the results.", "values": {"mean_charges_e": {"Pt": -0.1, "Cu": 0.42, "Ga": 0.96}, "charges_of_unlike_sites_e": {"Pt1": -0.02, "Pt2": -0.03, "Pt3": -0.06, "Pt4": -0.04, "Pt5": -0.03, "Pt6": -0.23, "Pt7": -0.15}, "mean_basin_volumes_Å3": {"Pt": 15.7, "Cu": 10.3, "Ga": 10.4}}, "structure": {"cell": {"a": 9.168, "b": 5.512, "c": 9.526}, "sites": [["Pt", "2a", 0, 0, 0], ["Pt", "2a", 0, 0, 0.4994], ["Pt", "4c", 0.2529, 0, 0.6712], ["Pt", "4c", 0.2539, 0, 0.1725], ["Pt", "4d", 0, 0.25, 0.7508], ["Pt", "4e", 0.5, 0.2495, 0.596], ["Pt", "8f", 0.2621, 0.2496, 0.9201], ["Cu", "2b", 0.5, 0, 0.3418], ["Ga", "2b", 0.5, 0, 0.8436]], "relaxed_in": "r²SCAN", "starting_structure": "a calculated one from the Alexandria database"}, "ground_state": {"method": "r²SCAN", "program": "our DFT code", "energy_above_hull_meV_per_atom": 52, "magnetic_order": "none"}, "notes_on_the_results": {"notes": ["The remaining notes are on the crystal's structure and ground state.", "Started from a learned potential's guess instead, DFT relaxes the crystal into another form, with space group Amm2 and 15.14 Å³ per atom, which is 4 meV per atom lower."]}, "run_times": {"this_property": ["Our DFT code, r²SCAN single point with Bader charges (16 atoms, 1,008 k-points): 87 s on 16 vCPUs (Intel Xeon)."]}}